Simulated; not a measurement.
{"formula": "Co2PtSb6", "space_group": "P-31m", "property": "plasma frequency and Fermi velocity", "method": {"name": "r²SCAN", "program": "The DFT code and BoltzTraP2 26.3.1", "known_error": "In our tests on 28 metals, its plasma frequencies missed the measured ones by 13% in the median and were mostly too high, most of all in the magnets Fe and FeSn, at 1.7 and 2.6 times the measured."}, "notes": ["BoltzTraP2 interpolated the bands from 368 irreducible k-points. The sums over the Fermi surface are at 300 K, without spin–orbit coupling. The plasma frequency is Drude's, unscreened. All electrons are taken to have one mean free path λ, which isn't calculated. Correlations that make electrons heavier are left out.", "The remaining notes are on the crystal's structure and ground state.", "r²SCAN puts the magnetic metals Cr, Fe and Co too low in energy beside many of their compounds, so one that has been made can seem unstable, most of all where that element is among its competing phases."], "structure": {"cell": {"a": 6.636, "c": 5.114}, "sites": [["Co", "2c", "1/3", "2/3", 0], ["Pt", "1b", 0, 0, 0.5], ["Sb", "6k", 0.359, 0, 0.2547]], "relaxed_in": "r²SCAN", "starting_structure": "a calculated one from the Alexandria database"}, "values": {"plasma_frequency_eV": 3.47, "rms_fermi_velocity_1e5_m_per_s": 4.58, "resistivity_times_mean_free_path_1e-16_ohm_m2": 19.6, "lowest_plasma_frequency_eV": 3.24, "highest_plasma_frequency_eV": 3.89, "resistivity_times_mean_free_path_along_best_axis_1e-16_ohm_m2": 15.3, "resistivity_times_mean_free_path_along_worst_axis_1e-16_ohm_m2": 22.7}, "ground_state": {"method": "r²SCAN", "program": "dft", "energy_above_hull_meV_per_atom": 95, "magnetic_order": "none"}, "notes_on_the_results": {"notes": ["The plasma frequency is 3.24 eV in the ab plane and 3.89 along c, with a root mean square of 3.47. On their own k-mesh, these sums have 0.48 states per eV and atom at the Fermi level.", "The resistivity times λ is 22.7 × 10⁻¹⁶ Ω m² in the ab plane and 15.3 along c, with a harmonic mean of 19.6."]}, "run_times": {"this_property": ["r²SCAN single point with band energies (9 atoms, 288 k-points, bands at 56 k-points): 19 s on 4 vCPUs (Intel Xeon).", "r²SCAN single point with band energies, 4 runs (9 atoms, 288 k-points): from 7 s (bands at 146 k-points) to 25 s (bands at 320 k-points) on 16 vCPUs (AMD EPYC), summing to 68 s.", "BoltzTraP2, band interpolation and Boltzmann transport, 3 runs (9 atoms, 4 bands): from 3 s (56 irreducible k-points) to 3 s (368 irreducible k-points) on 4 vCPUs (AMD EPYC), summing to 9 s.", "Together these used 20 vCPU-minutes."]}}